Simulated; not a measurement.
{"formula": "CuInSe2", "space_group": "I-42d", "property": "point defect", "of": {"defect": "In vacancy"}, "method": {"name": "r²SCAN supercell at one k-point, searched from several starting structures in PBEsol, corrected for its size, and set against HSE06's band edges", "program": "VASP 6.6.1, with our DFT code for the band edges and the permittivity, and pydefect 0.10.1 for the correction", "known_error": "This sort of defect wasn't checked systematically, but donors' levels deeper than 0.1 eV were 0.4 eV from measured ones on average, and anion vacancies' 0.6 eV; formation energies were 0.5 eV off for Schottky and Frenkel pairs, nearly all in halides, and a like calculation of neutral oxygen vacancies was 0.8 eV off; those tests had no host whose gap r²SCAN closes."}, "notes": ["Charges from +1 to −3 were calculated, in a supercell of 48 atoms whose images lie 10.9 Å apart. There, at one mean-value k-point, away from Γ, VASP relaxed 25 defect structures with PBEsol, and then, with r²SCAN, the best at each charge that the defect held. A relaxation stops, often at its first step in the second functional, once it is predicted to gain under 4 meV more in the first or 8 meV in the second, and that gain is counted. One that runs out of steps may have up to 50 meV left. The size correction (after Kumagai and Oba) uses a static permittivity of 14.3 to 14.7 by axis, from our DFT code's perturbation theory with r²SCAN. That functional gives this crystal next to no gap, so the permittivity is a rough one, from a coarse k-mesh that avoids the points of high symmetry.", "At a charge of −1 or above, the vacancy's holes can bond the anions around it in many ways. So further starting structures brought those anions together, or moved one towards the empty site. The most promising new structures, if any, were also relaxed in r²SCAN, and count where it finds them clearly lower. A still lower one isn't ruled out.", "The remaining notes are on the crystal's structure and ground state.", "r²SCAN puts Cu's and Ag's filled d levels too high, so such a compound's gap is typically 0.6 to 1.1 eV too narrow, and can close."], "caution": "Some of these results are doubtful; see the notes after them.", "values": {"host_band_gap_eV": 0.76, "stable_charges": null, "transition_levels": [{"charges": "0/-2", "above_valence_band_eV": null, "below_conduction_band_eV": null}], "formation_energy_with_fermi_level_at_valence_band_top_eV": {"+1": 2.19, "0": null, "-1": 2.1, "-2": 2.29, "-3": 3.41}, "formation_energy_with_fermi_level_in_mid_gap_eV": null, "growth_for_these_energies": {"favours_the_defect": "most", "chemical_potentials_from_elements_at_0_K_eV": {"In": -1.78}, "in_equilibrium_with": ["elemental Se", "solid Cu₂InSe₃ from OQMD"]}, "opposite_growth": {"chemical_potentials_from_elements_at_0_K_eV": {"In": -0.49}, "in_equilibrium_with": ["elemental Cu", "solid InSe from the Materials Project"], "adds_to_formation_energy_eV": 1.29}, "unpaired_electrons": {"0": 1, "-2": 1}}, "structure": {"cell": {"a": 5.803, "c": 11.67}, "sites": [["Cu", "4a", 0, 0, 0], ["In", "4b", 0, 0, 0.5], ["Se", "8d", 0.2205, 0.25, 0.125]], "relaxed_in": "r²SCAN", "starting_structure": "a measured one from the Crystallography Open Database"}, "ground_state": {"method": "r²SCAN", "program": "our DFT code", "energy_above_hull_meV_per_atom": 0, "magnetic_order": "none"}, "notes_on_the_results": {"notes": ["Aligned by the mean electrostatic potential, HSE06's valence-band top lies 0.56 eV below r²SCAN's, and its conduction-band bottom 0.15 eV above r²SCAN's, whose gap is 0.04 eV with the supercell's settings. Since its bands meet or nearly do, r²SCAN's edges needn't be the same states as HSE06's, so whatever rests on them is rough. Unless it is said below, a deep level stays put while those edges move, so its depth changes by that edge's shift.", "With r²SCAN, VASP also ran the states that are stable or nearly so in a larger supercell, of 128 atoms whose images lie 16.4 Å apart, but at a charge of 0, a carrier that was held in the first cell didn't stay localised there. So they all keep the first cell's energies, of which that state's is less sure than usual.", "It isn't clear whether one of its orbitals shifts with a band edge from r²SCAN to HSE06, which leaves its donor level and its acceptor level unsettled.", "At a charge of −2, with one unpaired electron and 61% of the atoms' spin on five Cu and two Se, its 4 nearest Se (at first 2.62 Å away) move about 0.2 Å inwards. At a charge of 0, with one unpaired electron and 69% of the atoms' spin on four Cu and two Se, its 4 nearest Se (at first 2.62 Å away) move by 0.1 to 0.7 Å inwards, and two Se have formed a bond of 2.50 Å.", "At a charge of +1 it or the atoms near it can rearrange, but the best such structure that was found misses being stable by 0.48 eV where it comes nearest: one Se atom nearby moves 2.1 Å, into the empty site, and then has 2 Se at 2.47 to 2.77 Å and 1 In at 2.90 Å.", "The following capture's numbers are only for information, and aren't settled, since the energy of one of its two charges isn't. At a charge of −1 the defect can capture a hole from the valence-band top, which frees 0.39 eV. Its luminescence isn't settled, since with the atoms held the charge of 0 came out below its relaxed state, so these numbers are only for information. The relaxation is −0.62 eV within the cell, and −0.60 eV with the correction for its size, which would put the emission's peak at 0.99 eV. This capture is at the level (0/−1), 0.39 eV above the valence-band top and 0.36 eV below the conduction-band bottom. That isn't among the levels above, since the state at a charge of −1 misses being stable by 0.10 eV where it comes nearest. In that state, with two unpaired electrons, its 4 nearest Se (at first 2.62 Å away) move about 0.2 Å inwards.", "At a charge of 0 the search missed a lower structure, that of the next charge, so its energy and levels aren't settled. That charge may be the lowest in mid-gap, so the energy there isn't settled. With the Fermi level at the conduction-band bottom, Cu on In's site and a distant vacancy of Cu together cost 1.1 eV less, so there this vacancy may turn into such a pair. The closed shell at a charge of −3 didn't come out stable, but may be, since in r²SCAN the size correction and the valence-band top's move to HSE06's come to over two thirds of its level's height.", "These numbers aren't settled, and are only for information. The charges that came out stable are 0 and −2. With the Fermi level at the valence-band top, the formation energy came out at 1.70 eV at a charge of 0. Counted from the valence-band top, the runs put the level (0/−2) at 0.29 eV. In mid-gap the formation energy came out at 1.54 eV.", "The size correction reaches 2.1 eV, so the energy at a charge of −3 is less sure. Each charge's spin was chosen at a k-point that splits degenerate levels, and in PBEsol unless another came close there, so a higher one may be the true one. Only the nearest neighbours are listed, so longer bonds may be left out."]}, "run_times": {"this_property": ["Our DFT code, r²SCAN single point (8 atoms, 75 k-points): 8 s on 4 vCPUs (AMD EPYC).", "Our DFT code, HSE06 single point with band energies, 2 runs (8 atoms, 75 k-points): 48 s (bands at 1 k-point) and 62 s (bands at 3 k-points) on 16 vCPUs (AMD EPYC).", "Our DFT code, HSE06 single point (8 atoms, 75 k-points): 34 s on 16 vCPUs (AMD EPYC).", "Our DFT code, r²SCAN single point with band energies (8 atoms, 5×5×5 k-mesh, bands at 4 k-points): 9 s on 4 vCPUs (AMD EPYC).", "Our DFT code, r²SCAN DFPT permittivity and Born charges with their ground state (8 atoms, 75 k-points): 13 min on 4 vCPUs (AMD EPYC).", "Our DFT code, r²SCAN DFPT Γ-point phonons with their ground state (8 atoms, 75 k-points): 11 min on 16 vCPUs (AMD EPYC).", "pydefect, finite-size charge corrections, 32 runs: 2 to 3 s each on 4 vCPUs, summing to 72 s.", "Its runs, timed or not, include those on the perfect crystal, and any on an element, but not those behind its hull of competing phases."]}}